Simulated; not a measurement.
{"formula": "Ta3Nb2W", "space_group": "P2_1/m", "property": "electric field gradients and quadrupole couplings", "method": {"name": "r²SCAN", "program": "dft", "known_error": "In our tests on 74 crystals, 83 quadrupole couplings of various elements lay typically 10% from the measured ones, and within 25% four times in five, though small ones can be far off."}, "notes": ["The gradients are for atoms at rest. Vzz is the tensor's principal value of largest size. A coupling is the size of eQVzz/h, for the isotope's tabulated quadrupole moment Q (Stone, IAEA, INDC(NDS)-0833, 2021). A site's number counts its element's sites in the structure's order.", "Spin–orbit coupling is left out, which can move the gradients at and beside Ta and W. In our tests it moved some heavy elements' by next to nothing, and Bi's in Bi₂Se₃ by over half.", "We haven't compared a gradient at W with measurement, so the known error doesn't cover it."], "caution": "Some of these results are doubtful; see the notes after them.", "values": {"sites": {"Ta1": {"Vzz_1e21_V_per_m2": null}, "Ta2": {"Vzz_1e21_V_per_m2": 4.52, "asymmetry": 0.23, "isotope": "181Ta", "quadrupole_coupling_size_MHz": 346, "highest_NQR_line_MHz": 73.8}, "Ta3": {"Vzz_1e21_V_per_m2": 5.46, "asymmetry": 0.44, "isotope": "181Ta", "quadrupole_coupling_size_MHz": 419, "highest_NQR_line_MHz": 87.9}, "Nb1": {"Vzz_1e21_V_per_m2": -3.22, "asymmetry": 0.66, "Vzz_axis": "at 85° to its shortest bond (to Nb)", "isotope": "93Nb", "quadrupole_coupling_size_MHz": 24.9, "highest_NQR_line_MHz": 4.0}, "Nb2": {"Vzz_1e21_V_per_m2": -1.38, "asymmetry": 0.0, "Vzz_axis": "at 39° to its shortest bond (to W)", "isotope": "93Nb", "quadrupole_coupling_size_MHz": 10.7, "highest_NQR_line_MHz": 1.78}, "W": {"Vzz_1e21_V_per_m2": 3.41, "asymmetry": 0.62}}}, "structure": {"cell": {"a": 6.582, "b": 3.263, "c": 9.853, "beta": 90.79}, "sites": [["Ta", "2e", 0.1198, 0.25, 0.4126], ["Ta", "2e", 0.6256, 0.25, 0.7528], ["Ta", "2e", 0.6314, 0.25, 0.0854], ["Nb", "2e", 0.1177, 0.25, 0.0873], ["Nb", "2e", 0.628, 0.25, 0.4139], ["W", "2e", 0.1274, 0.25, 0.7479]], "relaxed_in": "r²SCAN", "starting_structure": "a calculated one from the Alexandria database"}, "ground_state": {"method": "r²SCAN", "program": "dft", "energy_above_hull_meV_per_atom": 23, "magnetic_order": "none"}, "notes_on_the_results": {"notes": ["In 10²¹ V/m², Vzz comes out as +1.93 (asymmetry 0.37) at Ta1. That isn't given as a value, since it changes much with the k-points.", "At Nb1, a coarser mesh of k-points changes the gradient by 8%.", "At Nb2, a coarser mesh of k-points changes the gradient by 18%.", "By Löwdin's projections, Nb1's d orbitals hold 4.40 electrons, and dxy + dx²−y² − (dxz + dyz)/2 − dz² is +0.05, with z along the axis of Vzz; Nb2's d orbitals hold 4.39 electrons, and dxy + dx²−y² − (dxz + dyz)/2 − dz² is +0.04, with z along the axis of Vzz. These counts move charge from anions to cations, so they compare only between sites with like neighbours, and to about 0.03 electron. A positive imbalance makes Vzz more positive, but uneven p orbitals, which aren't counted, often outweigh it.", "At Ta2, Ta3 and W, a coarser mesh of k-points may change the gradient by up to a quarter, or by 0.04 × 10²¹ V/m² where it is small.", "The remaining notes are on the crystal's structure and ground state.", "Another structure of this formula, one from Alexandria in space group Imma, lies 5 meV per atom below the crystal."]}, "run_times": {"this_property": ["r²SCAN single point with electric field gradients, 2 runs (12 atoms): 16 s (432 k-points) and 30 s (900 k-points) on 16 vCPUs (Intel Xeon).", "r²SCAN single point (12 atoms, 432 k-points): 11 s on 16 vCPUs (AMD EPYC).", "Together these used 15 vCPU-minutes."]}}